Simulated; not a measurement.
{"formula": "Ba2CaCuV2F14", "space_group": "C2/c", "property": "Bader charges", "method": {"name": "r²SCAN+U (U = 1 eV on V), with Bader's analysis of the density", "program": "our DFT code", "known_error": "In our tests on over 100 crystals, our DFT code's and VASP's mean charges of an element differed by 0.01 e in the median, and by about 0.3 e at most, in perchlorates, where our DFT code's match a calculation with all the electrons."}, "notes": ["Sites are numbered by element in the order of the structure's list, and are given only where an element's atoms differ by 0.05 e or more.", "A Bader charge is not an oxidation state: in a salt it's usually smaller, and in an alloy it also counts how the atoms share the space.", "Our own script averages the atoms' charges, and gives any maximum of the density on a bond between two like atoms of a non-metal or metalloid to those atoms.", "The remaining notes are on the crystal's structure and ground state.", "r²SCAN+U can choose the wrong magnetic order, or give one to a crystal that really has none."], "caution": "The crystal's structure or ground state is in some doubt; see the notes after the results.", "structure": {"cell": {"a": 13.809, "b": 5.368, "c": 14.812, "beta": 91.93}, "sites": [["Ba", "8f", 0.1893, 0.4332, 0.1225], ["Ca", "4e", 0, 0.9202, 0.25], ["Cu", "4a", 0, 0, 0], ["V", "8f", 0.1208, 0.4769, 0.3761], ["F", "8f", 0.0085, 0.4263, 0.6553], ["F", "8f", 0.0522, 0.0668, 0.1167], ["F", "8f", 0.0839, 0.2876, 0.4852], ["F", "8f", 0.1218, 0.205, 0.292], ["F", "8f", 0.1379, 0.2377, 0.9547], ["F", "8f", 0.1597, 0.2976, 0.7761], ["F", "8f", 0.2473, 0.0905, 0.5941]], "relaxed_in": "r²SCAN+U (U = 1 eV on V)", "starting_structure": "a calculated one from the Materials Project"}, "values": {"mean_charges_e": {"Ba": 1.77, "Ca": 1.7, "Cu": 1.39, "V": 2.11, "F": -0.78}, "charges_of_unlike_sites_e": {"F1": -0.77, "F2": -0.77, "F3": -0.75, "F4": -0.78, "F5": -0.78, "F6": -0.81, "F7": -0.77}, "mean_basin_volumes_Å3": {"Ba": 23.4, "Ca": 11.3, "Cu": 9.4, "V": 7.7, "F": 13.7}}, "ground_state": {"method": "r²SCAN+U", "program": "our DFT code", "energy_above_hull_meV_per_atom": 0, "magnetic_order": "ferrimagnetic", "kind_of_order_is_decided_in_this_method": false}, "notes_on_the_results": {"notes": ["The remaining notes are on the crystal's structure and ground state.", "The magnetic order is undecided, since the lowest states are too close to rank with confidence.", "The crystal has moments on Cu, which has no U, and in our tests on such compounds the gap in r²SCAN+U was typically a third of HSE06's."]}, "run_times": {"this_property": ["Our DFT code, r²SCAN+U single point with Bader charges (40 atoms, 80 k-points, spin-polarised): 1.8 min on 16 vCPUs (AMD EPYC)."]}}